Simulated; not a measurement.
{"formula": "Sc2PdIn", "space_group": "P4/mmm", "property": "optical response and colour of a metal", "method": {"name": "r²SCAN", "program": "dft", "known_error": "In our tests on 21 metals, its reflectance near 633 nm missed the measured one by 4 percentage points in the median, but by 19 to 28 in copper, TiN and AuAl₂, and in an earlier test by 38 in VN."}, "notes": ["The spectrum is that of independent particles, without local fields or spin–orbit coupling. The free electrons' damping isn't calculated, but taken as 0.1 eV. The transitions between bands are smeared by 0.1 eV, and their lifetimes, which would smooth peaks and dips, are left out.", "A reflectance is a flat surface's at normal incidence, and the colour is that of its mirror reflection in daylight. They and ε are means over polarisations. The film is free-standing and has that mean ε, and the sunlight is AM1.5G. The sphere is far smaller than the wavelength, and a value for a range is a mean over photon energy. The dip is the lowest clear local minimum from 390 to 750 nm, and its place is only rough.", "The lowest plasmon is taken as the first energy at which ε₁ rises through zero with an ε₂ under 2, or under 5 if that zero is sharp. The strongest peak of energy loss can lie far higher. Over 8 eV ε₁ often grazes zero, so the plasmon can be many eV wide, and another zero could have counted. Its energy hasn't been tested against measurement."], "caution": "The crystal's structure or ground state is in some doubt; see the notes after the results.", "structure": {"cell": {"a": 4.778, "c": 3.522}, "sites": [["Sc", "2e", 0, 0.5, 0.5], ["Pd", "1a", 0, 0, 0], ["In", "1c", 0.5, 0.5, 0]], "relaxed_in": "r²SCAN", "starting_structure": "a calculated one from the Alexandria database"}, "values": {"unscreened_plasma_energy_of_free_electrons_eV": 4.48, "least_unscreened_plasma_energy_over_polarisations_eV": 4.34, "polarisation_of_plasmon_and_onset": "none, as they are those of the mean ε", "lowest_plasmon_eV": 12.27, "interband_onset_eV": null, "reflectance_percent": {"450 nm": 36, "550 nm": 41, "633 nm": 44, "650 nm": 45}, "permittivity_at_633_nm": {"ε1": 0.02, "ε2": 12}, "dip_in_reflectance": {"wavelength_nm": 420, "reflectance_percent": 35}, "interband_ε2": {"0.5 eV": 33, "0.75 eV": 20, "1 eV": 15, "1.25 eV": 15, "1.5 eV": 14, "2 eV": 11, "3 eV": 9.0, "5 eV": 12}, "colour_CIELAB": {"L*": 70, "a*": 1, "b*": 6, "C*": 6}, "sunlight_absorbed_by_an_opaque_piece_percent": 48, "daylight_through_a_10_nm_film_percent": 39, "width_of_hyperbolic_range_eV": 0.0, "absorption_of_a_small_sphere_in_water_um2_per_um3": {"400 to 700 nm": 20, "700 to 1350 nm": 9.3}, "mean_interband_ε2_from_800_to_2500_nm": 17}, "ground_state": {"method": "r²SCAN", "program": "dft", "energy_above_hull_meV_per_atom": 87, "magnetic_order": "none"}, "notes_on_the_results": {"notes": ["The free electrons' plasma energy is 4.48 eV (4.3 across c and 4.7 along c). The mean ε₁ first rises through zero at 1.95 eV, but with an ε₂ of 12 that is too damped to count as a plasmon. The lowest zero that is sharp, or has little loss, is the plasmon at 12.27 eV.", "Up to 8 eV, the mean ε₂ of the transitions between bands has a local peak of 12 at 4.9 eV. It is already over 1 at 0.3 eV, the lowest energy that is looked at, so no onset is given. A clear window, in which it stays under 1 just above the plasmon, is looked for only where the plasmon lies under 5 eV.", "At 633 nm, by axis, ε is 0.42 + 10i across c and −0.77 + 14i along c. Depending on the polarisation, it reflects 42% across c and 49% along c, a contrast of 6 points by the unrounded values.", "The absorption of a small sphere of it in water has no strong, clear peak between 0.5 and 5 eV, but rises to 43 μm² per μm³ by 5 eV. The sphere's plasmon needs ε₁ near −3.5 and a small ε₂.", "From 1.19 eV to 1.69 eV, ε₁ is negative for one polarisation and positive for another, and that is the widest of several such stretches. But to count as hyperbolic it has to be larger in size than ε₂ in both, and no such range is 0.05 eV wide. Within that stretch it comes nearest at 1.44 eV, where ε is −6.2 + 13i across c and 2.8 + 17i along c.", "The remaining notes are on the crystal's structure and ground state.", "Another structure of this formula, one from Alexandria in space group P4/mmm too but with its atoms arranged differently, lies 57 meV per atom below the crystal."]}, "run_times": {"this_property": ["r²SCAN single point with independent-particle optics (4 atoms, 768 k-points, 384-point k-mesh for the optics, 67 bands, k·p interpolation between the k-points): 60 s on 4 vCPUs (Intel Xeon)."]}}